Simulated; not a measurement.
{"formula": "Y3Ir7Zn2", "space_group": "R-3m", "property": "optical response and colour of a metal", "method": {"name": "r²SCAN", "program": "dft", "known_error": "In our tests on 21 metals, its reflectance near 633 nm missed the measured one by 4 percentage points in the median, but by 19 to 28 in copper, TiN and AuAl₂, and in an earlier test by 38 in VN."}, "notes": ["The spectrum is that of independent particles, without local fields or spin–orbit coupling. The free electrons' damping isn't calculated, but taken as 0.1 eV. The transitions between bands are smeared by 0.1 eV, and their lifetimes, which would smooth peaks and dips, are left out.", "A reflectance is a flat surface's at normal incidence, and the colour is that of its mirror reflection in daylight. They and ε are means over polarisations. The film is free-standing and has that mean ε, and the sunlight is AM1.5G. The sphere is far smaller than the wavelength, and a value for a range is a mean over photon energy.", "The lowest plasmon is taken as the first energy at which ε₁ rises through zero with an ε₂ under 2, or under 5 if that zero is sharp. The strongest peak of energy loss can lie far higher. Over 8 eV ε₁ often grazes zero, so the plasmon can be many eV wide, and another zero could have counted. Its energy hasn't been tested against measurement."], "structure": {"cell": {"a": 5.377, "c": 24.844}, "sites": [["Y", "3a", 0, 0, 0], ["Y", "6c", 0, 0, 0.141], ["Ir", "3b", 0, 0, 0.5], ["Ir", "18h", 0.1632, 0.8368, 0.2503], ["Zn", "6c", 0, 0, 0.3353]], "relaxed_in": "r²SCAN", "starting_structure": "a calculated one from the Alexandria database"}, "values": {"unscreened_plasma_energy_of_free_electrons_eV": 2.35, "least_unscreened_plasma_energy_over_polarisations_eV": 1.87, "polarisation_of_plasmon_and_onset": "across c", "lowest_plasmon_eV": 13.62, "interband_onset_eV": null, "reflectance_percent": {"450 nm": 59, "550 nm": 61, "633 nm": 68, "650 nm": 68}, "permittivity_at_633_nm": {"ε1": -13, "ε2": 29}, "interband_ε2": {"0.5 eV": 91, "0.75 eV": 56, "1 eV": 54, "1.25 eV": 45, "1.5 eV": 43, "2 eV": 27, "3 eV": 14, "5 eV": 6.8}, "plasmonic_quality_−ε1/ε2_at_633_nm": 0.44, "colour_CIELAB": {"L*": 83, "a*": 3, "b*": 3, "C*": 4}, "sunlight_absorbed_by_an_opaque_piece_percent": 36, "daylight_through_a_10_nm_film_percent": 19, "width_of_hyperbolic_range_eV": 0.0, "absorption_of_a_small_sphere_in_water_um2_per_um3": {"400 to 700 nm": 14, "700 to 1350 nm": 3.1}, "mean_interband_ε2_from_800_to_2500_nm": 55}, "ground_state": {"method": "r²SCAN", "program": "dft", "energy_above_hull_meV_per_atom": 6, "magnetic_order": "none"}, "notes_on_the_results": {"notes": ["The free electrons' plasma energy is 2.35 eV (2.6 across c and 1.9 along c). The plasmon is given for light polarised across c, where the crystal conducts best. That polarisation's ε₁ first rises through zero at 0.78 eV, but with an ε₂ of 61 that is too damped to count as a plasmon. The lowest zero that is sharp, or has little loss, is the plasmon at 13.62 eV.", "For light polarised across c, the ε₂ of the transitions between bands is already over 1 at 0.3 eV, the lowest energy that is looked at, so no onset is given. A clear window, in which it stays under 1 just above the plasmon, is looked for only where the plasmon lies under 5 eV.", "At 633 nm, depending on the polarisation, it reflects 64% across c and 74% along c, a contrast of 10 points.", "The absorption of a small sphere of it in water has no strong, clear peak between 0.5 and 5 eV, but rises to 71 μm² per μm³ by 5 eV. The sphere's plasmon needs ε₁ near −3.5 and a small ε₂.", "From 7.03 eV to 7.53 eV, ε₁ is negative for one polarisation and positive for another, and that is the widest of several such stretches. But to count as hyperbolic it has to be larger in size than ε₂ in both, and no such range is 0.05 eV wide. Within that stretch it comes nearest at 7.32 eV, where ε is 0.45 + 5.7i across c and −1.6 + 5.1i along c."]}, "run_times": {"this_property": ["r²SCAN single point with independent-particle optics (12 atoms, 320 k-points, 201 bands, k·p interpolation between the k-points): 2.2 min on 4 vCPUs (AMD EPYC)."]}}